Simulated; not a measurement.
{"formula": "HoTaO4", "space_group": "C2/c", "property": "point defect", "of": {"defect": "Tb on Ho's site"}, "method": {"name": "r²SCAN supercell at one k-point, searched from several starting structures in PBEsol, corrected for its size, and set against HSE06's band edges, with the 4f electrons of Tb held in the core, as many as Tb³⁺ has", "program": "VASP 6.6.1, with our DFT code for the band edges and the permittivity, and pydefect 0.10.1 for the correction", "known_error": "This sort of defect wasn't checked systematically, but donors' levels deeper than 0.1 eV were 0.4 eV from measured ones on average, and anion vacancies' 0.6 eV; any level at which the 4f shell of Tb gains or loses an electron is missing, and so is any charge that needs one; formation energies were 0.5 eV off for Schottky and Frenkel pairs, nearly all in halides, and a like calculation of neutral oxygen vacancies was 0.8 eV off."}, "notes": ["Charges from +2 to −2 were calculated, in a supercell of 60 atoms whose images lie 9.8 Å apart. There, at one mean-value k-point, away from Γ, VASP relaxed 16 defect structures with PBEsol, and then, with r²SCAN, the best at each charge that the defect held. A relaxation stops, often at its first step in the second functional, once it is predicted to gain under 4 meV more in the first or 8 meV in the second, and that gain is counted. One that runs out of steps may have up to 50 meV left. The size correction (after Kumagai and Oba) uses a static permittivity of 13 to 29 by axis.", "The competing phases have Tb only as trivalent, so a real phase with another valence could raise the defect's least cost.", "The 4f electrons of Tb are held in the core, so any band edge, level or trapping that they would bring is left out.", "An electron that might trap itself beside it wasn't sought. Only the nearest neighbours are listed, so longer bonds may be left out. In such a compound of Ta, HSE06's gap may be too wide as well as too narrow, and the levels' depths err with it. The edges' error also passes into the formation energies of charged states, and of those with a shallow or localised carrier.", "The remaining notes are on the crystal's structure and ground state.", "Ho is calculated as trivalent, with its 4f electrons held in the core, so their moment and levels are left out. Its PAW file is pslibrary's, regenerated with an added f projector that was set by agreement with VASP.", "The gap in r²SCAN is usually too narrow, but the 4f levels that are left out, above all Pr's and Tb's, can really lie inside a wide gap, and make the real one narrower still.", "The ground state's values with spin–orbit coupling are our DFT code's without it, plus the changes that VASP finds in r²SCAN, since our DFT code can't add it with our PAW files that hold 4f electrons in the core."], "caution": "Some of these results are doubtful; see the notes after them.", "structure": {"cell": {"a": 6.963, "b": 10.901, "c": 5.048, "beta": 130.83}, "sites": [["Ho", "4e", 0, 0.1312, 0.25], ["Ta", "4e", 0, 0.6026, 0.25], ["O", "8f", 0.1587, 0.2894, 0.6604], ["O", "8f", 0.2442, 0.4687, 0.2133]], "relaxed_in": "r²SCAN", "starting_structure": "a calculated one from the Materials Project"}, "values": {"host_band_gap_eV": 5.72, "stable_charges": [0], "transition_levels": [], "formation_energy_with_fermi_level_at_valence_band_top_eV": {"0": -0.03}, "formation_energy_with_fermi_level_in_mid_gap_eV": -0.03, "growth_for_these_energies": {"favours_the_defect": "most", "chemical_potentials_from_elements_at_0_K_eV": {"Tb": -2.87, "Ho": -2.95}, "in_equilibrium_with": ["solid TbTaO₄ from the Materials Project"]}}, "ground_state": {"method": "r²SCAN", "program": "our DFT code", "energy_above_hull_meV_per_atom": 0, "magnetic_order_without_4f_moments": "none"}, "notes_on_the_results": {"notes": ["Aligned by the mean electrostatic potential, HSE06's valence-band top lies 0.71 eV below r²SCAN's, and its conduction-band bottom 0.37 eV above r²SCAN's, whose gap is 4.64 eV with the supercell's settings. These values leave out spin–orbit coupling, which narrows the ground state's gap by 0.04 eV. The 4f electrons of Ho are held in the core, so any band edge, level or trapping that they would bring is left out. Unless it is said below, a deep level stays put while those edges move, so its depth changes by that edge's shift.", "At a charge of 0, it has 8 O at 2.29 to 2.44 Å, where Ho had 8 O at 2.28 to 2.43 Å. At a charge of +1 the defect has the localised hole. 62% of its orbital is on one O, with 10% on another O nearby. The first O's bond to Ta, of 1.87 Å, lengthens by 0.14 Å, its bond to Tb, of 2.29 Å, lengthens by 0.08 Å, and its bond to Ho, of 2.34 Å, lengthens by 0.07 Å.", "The following capture's numbers are only for information, and aren't settled, since the energy of one of its two charges isn't. At a charge of +1 the defect can capture an electron from the conduction-band bottom, which frees 5.24 eV. The atoms then move, by 2.8 amu^½ Å in mass-weighted distance, and give 1.03 eV to phonons, so the emission peaks at 4.21 eV. Of that relaxation, 0.34 eV is the correction for the cell's size, mostly for the ions' polarisation beyond it. The motion and its forces are only those within the cell. By the forces that set off that motion, the phonons' mean energy is 53 meV, and so the Huang–Rhys factor is 19. That makes the band 0.55 eV wide at half its height in the cold, and 0.62 eV at 300 K. The two states' parabolas cross 4.3 eV up, which is the classical barrier to capture without light. Any error in HSE06's gap passes into these energies.", "A hole traps itself beside it by 0.48 eV, and in the perfect crystal by 0.45 eV, so the defect hardly binds it, and the energy and levels at a charge of +1 aren't counted.", "These numbers aren't settled, and are only for information. With the Fermi level at the valence-band top, the formation energy came out at 0.72 eV at a charge of +2 and −0.51 eV at +1. A localised carrier's energy is from an orbital of the distorted cell without it, and moves with its band edge from r²SCAN to HSE06. Counted from the valence-band top, the runs put the level (+1/0) at 0.48 eV.", "O₂ is taken as no richer than at 1000 K and 1 bar, and all else is at 0 K. When neutral it costs about nothing, so it mixes freely with the host.", "Another form of this crystal is 3 meV per atom lower, so this one may be unstable to a distortion that this supercell can't hold."]}, "run_times": {"this_property": ["Our DFT code, r²SCAN single point (12 atoms, 75 k-points): 6 s on 4 vCPUs (AMD EPYC 9R45).", "Our DFT code, HSE06 single point with band energies (12 atoms, 45 k-points, bands at 4 k-points): 52 s on 16 vCPUs (Intel Xeon).", "Our DFT code, r²SCAN single point with band energies (12 atoms, 147 k-points, bands at 4 k-points): 11 s on 4 vCPUs (Intel Xeon 6975P-C).", "Our DFT code, r²SCAN DFPT Γ-point phonons, permittivity and Born charges with their ground state (12 atoms, 75 k-points, 144-point k-mesh for the field's response in a reduced basis, 672-point k-mesh for the sum of the electric susceptibility): 11 min on 4 vCPUs (Intel Xeon 6975P-C).", "pydefect, finite-size charge corrections, 20 runs: 2 to 4 s each on 4 vCPUs (AMD EPYC), summing to 57 s.", "Its runs, timed or not, include those on the perfect crystal, and any on an element, but not those behind its hull of competing phases."]}}